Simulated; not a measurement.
{"title": "Later ligand exchange, on hydroxylated monoclinic HfO₂(-111), with 2.3 terminal OH and 2.3 bridging OH per nm²: first HfCp(NMe₂)₃ binds at O–H and loses NMe₂ as HNMe₂; then the grafted group loses NMe₂ as HNMe₂ to another O–H; and in this step the grafted group loses NMe₂ as HNMe₂ to another O–H", "sort": "later ligand exchange", "process": "Steps of this sort occur in a precursor's half-cycle of atomic layer deposition. These molecules and this surface are one of many combinations that were calculated for comparison, and need not be a working process.", "equation": "O–H* + (O)₂Hf(C₅H₅)(NMe₂)* → (O)₃Hf(C₅H₅)* + HNMe₂", "notation": "A star marks what is bound to the surface. The atoms before a grafted atom count the surface's hydrogens that its ligands have taken, and it may be bonded to more. Cp is cyclopentadienyl and NMe₂ is dimethylamido.", "surface": "hydroxylated monoclinic HfO₂(-111), with 2.3 terminal OH and 2.3 bridging OH per nm², carrying the product of O–H* + HfCp(NMe₂)₃ → O–Hf(C₅H₅)(NMe₂)₂* + HNMe₂, and then of O–H* + O–Hf(C₅H₅)(NMe₂)₂* → (O)₂Hf(C₅H₅)(NMe₂)* + HNMe₂. Its Hf atom is bonded to three O of the face's own", "molecules": ["HfCp(NMe₂)₃, (cyclopentadienyl)tris(dimethylamido)hafnium", "HNMe₂, dimethylamine"], "series": [{"series": "on several surfaces: first HfCp(NMe₂)₃ binds at X–H and loses NMe₂ as HNMe₂; then the grafted group loses NMe₂ as HNMe₂ to another X–H; and in this step the grafted group loses NMe₂ as HNMe₂ to another X–H", "what_changes": "the surface", "here": "hydroxylated monoclinic HfO₂(-111), with 2.3 terminal OH and 2.3 bridging OH per nm²"}, {"series": "on hydroxylated monoclinic HfO₂(-111), with 2.3 terminal OH and 2.3 bridging OH per nm²: first a precursor of Hf binds at O–H and loses NMe₂ as HNMe₂; then the grafted group loses NMe₂ as HNMe₂ to another O–H; and in this step the grafted group loses NMe₂ as HNMe₂ to another O–H", "what_changes": "the rest of the precursor", "here": "HfCp(NMe₂)₃"}, {"series": "on hydroxylated monoclinic HfO₂(-111), with 2.3 terminal OH and 2.3 bridging OH per nm²: HfCp(NMe₂)₃ loses one NMe₂ after another, the first as it arrives from the gas", "what_changes": "the number of ligands already lost", "here": 2}], "method": {"slab": "The slab was cut from the bulk crystal, with 3 trilayers, of which the lowest is held. Water was split on it, at places that were sought with the learned potential PET-MAD and ranked in r²SCAN+rVV10. Its back has the same ending, which is held too. The cell has r²SCAN+rVV10's own lattice constants. A terminal OH can lean over to bridge two Hf at almost no change of energy, so an adsorbate can move it. On the like face of ZrO₂ every OH is bridging. For this record DFT relaxed all but the 45 held atoms of the slab's 144 (Hf₃₇C₇H₂₁NO₇₈), in a periodic cell of 11.87 by 12.09 Å at 114° (1.31 nm²) that is 27.5 Å high.", "dft": "Plane-wave PAW DFT in our DFT code, with a cutoff of 540 eV (around which the plane waves fade out), the Γ point alone, Gaussian smearing of 0.01 eV and a dipole correction. Each gas is one molecule in a box, at the same cutoff. Structures were converged on r²SCAN+rVV10's own forces, to 0.03 eV/Å unless a doubt says otherwise, by our optimiser, in which a learned potential only chooses the next point. Each energy is then a single point with a search for lower electronic states, magnetic ones included. The values in HSE06-D3(BJ), rev-vdW-DF2, RPBE and ωB97M-V are such single points on r²SCAN+rVV10's structures, and not those methods' own minima or saddles. RPBE has no dispersion term, so can put a state that dispersion binds, as it does a large adsorbed molecule, far too high.", "search": "Paths were searched with the potential PET-MAD (PET-MAD-S 1.6, learned from r²SCAN without spin), with D3(BJ) added. From 3 choices of reacting atoms it relaxed 199 poses with the bonds half made, tried to climb from 11 of them to saddles, and drove the bonds from 20 other starts, and found 31 paths, repeats included. The choices were of these sorts: with the proton of an OH bonded to two Hf, the Hf keeping the bonds that it has; with the proton of an OH bonded to one Hf, the Hf keeping the bonds that it has. A second learned potential made 129 further searches for saddles. 5 of the lowest paths were then tried in DFT. The record gives one that runs downhill from the gas if there is one, and otherwise the lowest, preferring those without side reactions. Each saddle has a negative curvature in DFT, and was followed down on both sides. A lower path, or another reaction altogether, may exist.", "zero_point_terms": "They are harmonic, from the vibrations of 15 atoms at and around the reacting bonds, with all the others held. Each is for r²SCAN+rVV10's own states, and needn't suit a method whose value is between others."}, "known_errors": ["This sort of step missed our check against measurements. Against 4 measured apparent activation energies, of silanes with silica's OH and of water with Al–CH₃, with zero-point terms added, r²SCAN+rVV10 was off by 0.27 eV on average (31% of their mean size), and too low in 2. On the same structures the error was 0.26 eV (30%) in HSE06-D3(BJ), 0.28 eV (33%) in rev-vdW-DF2, 0.48 eV (56%) in RPBE. Of 5 differences over 0.3 eV between those cases, r²SCAN+rVV10 had the right sign in 3, and was off by 0.45 eV (55%) on average. One reference was measured in supercritical CO₂, and one is our slope through two measured rates. No barrier of a metal precursor, or on a nitride, was checked. As a rough test of energies, one molecule's ligand exchanges in r²SCAN+rVV10 released this share of a whole cycle's measured heat, which includes the film's condensation: 72% for Al₂O₃.", "In 97 random steps of this kind, searched with one potential, a second search with twice the tries found a path more than 0.1 eV lower, or one with no barrier, in 16, where barriers averaged 0.9 eV. Three slower ones hadn't ended, and neither search can find a mechanism that wasn't among its routes.", "On our structures, mostly of non-metals, VASP's single points repeated 133 of r²SCAN+rVV10's barriers to 0.008 eV on average (1% of their mean size), and 159 reaction energies to 0.012 eV (1%). A finer k-mesh moved such values by under 0.01 eV on average (under 1%), and by 0.17 eV at most.", "Energies are electronic ones, extrapolated to no smearing, with no zero-point, thermal or entropy terms and no spin–orbit coupling. They hold for this slab and coverage, and the slab's size wasn't varied for this case."], "reacting_bonds": {"site_and_mechanism": "with the proton of an OH bonded to two Hf, the Hf keeping the bonds that it has", "bonds_to_form": ["H118–N137"], "bonds_to_break": ["O116–H118"], "bonds_free_to_break_or_stay": ["Hf100–N137", "Hf125–N137"]}, "outcome": "One saddle was found on the path. The path's largest rise is from the surface before the step to the products apart.", "values": [{"quantity": "barrier", "definition": "The energy of the saddle less that of the surface before the step.", "eV": {"r²SCAN+rVV10": 1.35, "HSE06-D3(BJ)": 1.43, "rev-vdW-DF2": 1.31, "RPBE": 1.42, "ωB97M-V": 1.52}, "agreement": "The slab's 4 methods with dispersion span 0.21 eV, or 16% of r²SCAN+rVV10's value.", "zero_point_term_to_add_eV": {"r²SCAN+rVV10": -0.13}}, {"quantity": "reverse barrier", "definition": "The energy of the saddle less that of the path's end.", "eV": {"r²SCAN+rVV10": 1.25, "HSE06-D3(BJ)": 1.28, "rev-vdW-DF2": 1.28, "RPBE": 1.63, "ωB97M-V": 1.33}, "agreement": "The slab's 4 methods with dispersion span 0.08 eV, or 6% of r²SCAN+rVV10's value.", "zero_point_term_to_add_eV": {"r²SCAN+rVV10": -0.17}}, {"quantity": "largest rise", "definition": "Each method's own largest rise from one state to a later one, between the reactants and the products, among the states that it calculated. In r²SCAN+rVV10 it's from the surface before the step to the products apart.", "eV": {"r²SCAN+rVV10": 1.47, "HSE06-D3(BJ)": 1.5, "rev-vdW-DF2": 1.31, "RPBE": 1.42, "ωB97M-V": 1.62}, "agreement": "The slab's 4 methods with dispersion span 0.31 eV, or 21% of r²SCAN+rVV10's value.", "zero_point_term_to_add_eV": {"r²SCAN+rVV10": -0.05}}, {"quantity": "reaction energy", "definition": "The energy of the products apart less that of the surface before the step. It's negative where the step releases energy. The surface after was relaxed from this path's end, and may not be in its lowest form.", "eV": {"r²SCAN+rVV10": 1.47, "HSE06-D3(BJ)": 1.5, "rev-vdW-DF2": 1.24, "RPBE": -0.09, "ωB97M-V": 1.62}, "agreement": "The slab's 4 methods with dispersion agree on the sign, and span 0.38 eV, or 26% of r²SCAN+rVV10's value. RPBE, without dispersion, has the opposite sign to r²SCAN+rVV10.", "zero_point_term_to_add_eV": {"r²SCAN+rVV10": -0.05}}, {"quantity": "reaction energy before anything leaves", "definition": "The energy of the path's end less that of the surface before the step.", "eV": {"r²SCAN+rVV10": 0.1, "HSE06-D3(BJ)": 0.15, "rev-vdW-DF2": 0.03, "RPBE": -0.21, "ωB97M-V": 0.19}, "agreement": "The slab's 4 methods with dispersion agree on the sign, and span 0.16 eV. RPBE, without dispersion, has the opposite sign to r²SCAN+rVV10.", "zero_point_term_to_add_eV": {"r²SCAN+rVV10": 0.04}}, {"quantity": "desorption energy of what leaves", "definition": "The energy of the products apart less that of the path's end. It includes the surface's relaxation afterwards, and no barrier to it was searched for.", "eV": {"r²SCAN+rVV10": 1.37, "HSE06-D3(BJ)": 1.35, "rev-vdW-DF2": 1.21, "RPBE": 0.12, "ωB97M-V": 1.42}, "agreement": "The slab's 4 methods with dispersion agree on the sign, and span 0.21 eV, or 15% of r²SCAN+rVV10's value. RPBE, without dispersion, has the same sign as r²SCAN+rVV10.", "zero_point_term_to_add_eV": {"r²SCAN+rVV10": -0.09}}], "rate_constants": {"about": "log₁₀ of rates in s⁻¹ over one saddle at one site, by harmonic transition-state theory. Each takes its method's energies, and r²SCAN+rVV10's quantum vibrations of the atoms that the zero-point terms cover, with those under 50 cm⁻¹ raised to that. The spread is that of the methods with dispersion. It isn't the whole error, since tunnelling, other paths, anharmonic motion and the other atoms' entropy are left out. None is given where a barrier is too low for the theory, or from a molecule that the method binds by under 3kT. They haven't been checked against measurements, and aren't rates of growth or etching.", "tables": [{"of": "From the surface before the step over the saddle. The products lie above this saddle, so the whole step can be far slower.", "rates": [{"celsius": 100, "log10_per_second": {"r²SCAN+rVV10": -3.6, "HSE06-D3(BJ)": -4.8, "rev-vdW-DF2": -3.1, "RPBE": -4.6, "ωB97M-V": -5.9}, "spread_in_decades": 2.8}, {"celsius": 200, "log10_per_second": {"r²SCAN+rVV10": -0.1, "HSE06-D3(BJ)": -1.0, "rev-vdW-DF2": 0.4, "RPBE": -0.9, "ωB97M-V": -1.9}, "spread_in_decades": 2.3}, {"celsius": 300, "log10_per_second": {"r²SCAN+rVV10": 2.2, "HSE06-D3(BJ)": 1.5, "rev-vdW-DF2": 2.6, "RPBE": 1.6, "ωB97M-V": 0.7}, "spread_in_decades": 1.9}, {"celsius": 400, "log10_per_second": {"r²SCAN+rVV10": 3.9, "HSE06-D3(BJ)": 3.2, "rev-vdW-DF2": 4.2, "RPBE": 3.3, "ωB97M-V": 2.6}, "spread_in_decades": 1.6}]}, {"of": "Backwards from the path's end over the saddle. The molecule can desorb instead, so this doesn't rank gases by how readily they react.", "rates": [{"celsius": 100, "log10_per_second": {"r²SCAN+rVV10": -2.1, "HSE06-D3(BJ)": -2.5, "rev-vdW-DF2": -2.5, "RPBE": null, "ωB97M-V": -3.2}, "spread_in_decades": 1.1}, {"celsius": 200, "log10_per_second": {"r²SCAN+rVV10": 1.0, "HSE06-D3(BJ)": 0.7, "rev-vdW-DF2": 0.7, "RPBE": null, "ωB97M-V": 0.1}, "spread_in_decades": 0.9}, {"celsius": 300, "log10_per_second": {"r²SCAN+rVV10": 3.0, "HSE06-D3(BJ)": 2.8, "rev-vdW-DF2": 2.8, "RPBE": null, "ωB97M-V": 2.3}, "spread_in_decades": 0.7}, {"celsius": 400, "log10_per_second": {"r²SCAN+rVV10": 4.5, "HSE06-D3(BJ)": 4.2, "rev-vdW-DF2": 4.3, "RPBE": null, "ωB97M-V": 3.9}, "spread_in_decades": 0.6}]}]}, "notes": ["A separate search over sites and conformers found no product of this equation alone that lies more than 0.05 eV below this path's."], "states": {"about": "All of these are r²SCAN+rVV10's, unless a key names another method. An atom's number is its place in the cell, and a bonded neighbour is any atom within about 1.3 times the sum of the covalent radii, which at a saddle can be a mere contact. Energies count from the surface before the step, with any arriving gas far away. An imaginary wavenumber is from DFT's curvature along a direction that the optimiser's model gave, so its size is a lower limit. A slab's gap and edges are those of the whole thin slab at its k-points, surface states and underside included, so they aren't the material's own. Where a molecule has no bound empty level, its LUMO is a state of its box. The dipole is the whole cell's, and is positive where its positive end is on top.", "in_order": [{"state": "the surface before the step", "is": "a minimum", "energy_eV": 0.0, "lengths_Å": {"H118–N137": 4.89, "O116–H118": 0.99, "Hf100–N137": 2.34, "Hf125–N137": 2.25}, "bonded_neighbours_Å": {"Hf100": "O109 2.08, O103 2.10, O94 2.13, O79 2.14, O88 2.26, O112 2.30, N137 2.34", "O116": "H118 0.99, Hf107 2.13, Hf91 2.17", "H118": "O116 0.99", "Hf125": "O120 1.92, O115 2.08, O112 2.24, N137 2.25, C130 2.51, C129 2.52, C126 2.52, C127 2.55, C128 2.55", "N137": "C136 1.47, C138 1.47, Hf125 2.25, Hf100 2.34"}, "bader_charges_e": {"Hf100": 2.71, "O116": -1.32, "H118": 0.63, "Hf125": 2.49, "N137": -1.27}, "gap_eV": {"r²SCAN+rVV10": 3.68, "HSE06-D3(BJ)": 4.7}, "band_edges_from_the_vacuum_eV": {"r²SCAN+rVV10": {"highest_filled": -5.68, "lowest_empty": -2.0}, "HSE06-D3(BJ)": {"highest_filled": -6.3, "lowest_empty": -1.6}}, "dipole_e_Å": 0.2}, {"state": "the path's start", "is": "a minimum", "energy_eV": 0.0, "lengths_Å": {"H118–N137": 3.17, "O116–H118": 0.96, "Hf100–N137": 2.4, "Hf125–N137": 2.26}, "other_bonds_since_the_reactants": "Hf106–O121 formed"}, {"state": "the saddle", "is": "a saddle", "energy_eV": 1.35, "lengths_Å": {"H118–N137": 1.44, "O116–H118": 1.16, "Hf100–N137": 2.42, "Hf125–N137": 3.23}, "angles_deg": {"O116–H118–N137": 168, "Hf100–N137–H118": 85, "Hf125–N137–H118": 142}, "imaginary_wavenumber_per_cm": 808, "bonded_neighbours_Å": {"Hf100": "O103 2.06, O109 2.06, O79 2.11, O94 2.16, O112 2.19, O88 2.32, N137 2.42", "O116": "H118 1.16, Hf107 2.09, Hf91 2.10", "H118": "O116 1.16", "Hf125": "O120 1.90, O115 1.99, O112 2.05, C130 2.51, C126 2.52, C129 2.53, C127 2.57, C128 2.59", "N137": "C138 1.47, C136 1.47, Hf100 2.42"}, "bader_charges_e": {"Hf100": 2.71, "O116": -1.29, "H118": 0.56, "Hf125": 2.48, "N137": -1.21}, "gap_eV": {"r²SCAN+rVV10": 3.41, "HSE06-D3(BJ)": 4.36}, "dipole_e_Å": 0.32, "other_bonds_since_the_reactants": "Hf106–O121 formed"}, {"state": "the path's end", "is": "a minimum", "energy_eV": 0.1, "lengths_Å": {"H118–N137": 1.03, "O116–H118": 3.07, "Hf100–N137": 3.34, "Hf125–N137": 2.41}, "bonded_neighbours_Å": {"Hf100": "O79 1.97, O103 2.04, O94 2.09, O109 2.13, O112 2.17, O88 2.25", "O116": "Hf91 1.98, Hf107 1.98", "H118": "N137 1.03", "Hf125": "O120 1.91, O115 2.06, O112 2.07, N137 2.41, C126 2.52, C130 2.53, C129 2.57, C127 2.58, C128 2.61", "N137": "H118 1.03, C138 1.47, C136 1.47, Hf125 2.41"}, "bader_charges_e": {"Hf100": 2.68, "O116": -1.26, "H118": 0.43, "Hf125": 2.51, "N137": -1.16}, "gap_eV": {"r²SCAN+rVV10": 4.46, "HSE06-D3(BJ)": 5.4}, "dipole_e_Å": 0.5, "other_bonds_since_the_reactants": "Hf106–O121 formed"}, {"state": "the surface after the step", "is": "a minimum", "bonded_neighbours_Å": {"Hf100": "O79 1.98, O103 2.04, O109 2.09, O94 2.10, O112 2.18, O88 2.26", "O116": "Hf91 1.96, Hf107 1.97", "Hf125": "O120 1.89, O115 1.97, O112 2.03, C126 2.51, C130 2.51, C129 2.53, C127 2.55, C128 2.56"}, "bader_charges_e": {"Hf100": 2.69, "O116": -1.25, "Hf125": 2.48}, "gap_eV": {"r²SCAN+rVV10": 4.44, "HSE06-D3(BJ)": 5.44}, "band_edges_from_the_vacuum_eV": {"r²SCAN+rVV10": {"highest_filled": -6.39, "lowest_empty": -1.95}, "HSE06-D3(BJ)": {"highest_filled": -6.95, "lowest_empty": -1.51}}, "dipole_e_Å": 0.29, "other_bonds_since_the_reactants": "Hf106–O121 formed"}, {"state": "the leaving gas", "is": "a molecule of C₂H₇N", "lengths_Å": {"H118–N137": 1.01}, "bonded_neighbours_Å": {"H118": "N137 1.01", "N137": "H118 1.01, C138 1.45, C136 1.45"}, "bader_charges_e": {"H118": 0.34, "N137": -1.03}, "homo_lumo_gap_eV": {"r²SCAN+rVV10": 5.15, "HSE06-D3(BJ)": 5.6}}]}, "structures": {"about": "Positions in Å of the reacting groups and the atoms that hold them, with the vacuum along +z. The slab is periodic in its plane, so two bonded atoms may be printed a cell apart. The minima and saddles are r²SCAN+rVV10's.", "the path's start": "O79 -1.07 6.64 12.90; O88 -3.16 7.37 14.09; Hf91 2.17 9.03 14.49; O94 -0.14 5.08 14.97; Hf100 -1.13 6.95 15.00; O103 0.90 7.45 15.03; Hf107 -0.57 10.88 15.01; O109 -1.47 9.03 15.29; O112 -2.63 5.52 15.77; O116 1.04 9.97 16.11; H118 0.76 9.26 16.70; Hf125 -3.60 6.84 17.28; C136 -0.81 8.16 18.09; N137 -1.35 7.00 17.38; C138 -0.77 5.81 18.03; H139 -1.21 9.08 17.66; H140 -1.05 8.15 19.16; H141 0.29 8.17 18.04; H142 -0.92 5.84 19.12; H143 -1.24 4.89 17.67; H144 0.30 5.73 17.84", "the saddle": "O79 -1.08 6.63 12.90; O88 -3.22 7.33 14.05; Hf91 2.11 9.05 14.53; O94 -0.17 5.07 15.02; Hf100 -1.11 7.02 14.97; O103 0.91 7.39 14.81; Hf107 -0.55 10.87 15.02; O109 -1.56 9.03 15.03; O112 -2.61 5.73 15.92; O116 0.83 9.70 16.06; H118 0.25 8.80 16.50; Hf125 -3.70 6.87 17.23; C136 -1.11 9.01 18.00; N137 -0.63 7.89 17.18; C138 0.26 7.09 18.03; H139 -1.73 9.70 17.41; H140 -1.74 8.69 18.84; H141 -0.26 9.57 18.42; H142 -0.15 6.95 19.04; H143 0.45 6.11 17.60; H144 1.23 7.59 18.16", "the path's end": "O79 -1.08 6.63 12.82; O88 -3.18 7.37 13.99; Hf91 2.08 9.10 14.62; O94 -0.21 5.05 14.94; Hf100 -1.12 6.92 14.76; O103 0.86 7.40 14.91; Hf107 -0.48 10.83 15.12; O109 -1.54 8.93 15.34; O112 -2.61 5.89 15.96; O116 1.00 9.92 16.06; H118 -1.43 8.32 17.04; Hf125 -3.72 6.95 17.35; C136 -1.59 8.95 18.91; N137 -1.56 7.84 17.95; C138 -0.39 6.98 18.17; H139 -2.42 9.61 18.68; H140 -1.71 8.57 19.93; H141 -0.65 9.52 18.87; H142 -0.45 6.54 19.17; H143 -0.36 6.16 17.45; H144 0.54 7.54 18.09"}, "run_times": ["search for the lowest product with the learned potential PET-MAD and D3(BJ), 3 runs (144 to 164 atoms): 585 to 955 s each on 16 vCPUs (AMD EPYC, Intel Xeon).", "first guesses at the step's saddles with the learned potential PET-MAD and D3(BJ), 3 runs (144 to 164 atoms): 709 to 983 s each on 16 vCPUs (AMD EPYC, Intel Xeon).", "relaxations with a learned potential, and not DFT, 3 runs (134 to 154 atoms): 15 to 60 s each on one shared H100.", "checks of the proposed structures with the learned potential PET-MAD and D3(BJ), 4 runs (144 to 164 atoms): 59 to 504 s each on 8 vCPUs (AMD EPYC, Intel Xeon).", "r²SCAN+rVV10 relaxation in our DFT code, with the learned potential PET-MAD choosing the steps, 15 runs (126 to 154 atoms): 44 to 190 s each on 16 vCPUs (AMD EPYC, Intel Xeon).", "r²SCAN+rVV10 single point in our DFT code, with a search for lower electronic states, 20 runs (126 to 154 atoms): 99 to 750 s each on 16 vCPUs (AMD EPYC).", "r²SCAN+rVV10 relaxation of a molecule in our DFT code, with the learned potential PET-MAD choosing the steps (38 atoms): 103 s on 16 vCPUs (AMD EPYC).", "r²SCAN+rVV10 single point of a molecule in our DFT code, with a search for lower electronic states (38 atoms): 48 s on 16 vCPUs (AMD EPYC).", "search for the step's paths with the learned potential PET-MAD and D3(BJ) (144 atoms): 5,232 s on 16 vCPUs (AMD EPYC).", "searches for saddles and their ends with a learned potential, and not DFT, 3 runs (144 atoms): 7 to 73 s each on one shared H100.", "turning groups about their bonds, with no energies: 3 s on 4 vCPUs (AMD EPYC).", "r²SCAN+rVV10 search for saddles and their ends in our DFT code, with the learned potential PET-MAD choosing the steps (144 atoms): 3,029 s on 16 vCPUs (AMD EPYC).", "r²SCAN+rVV10 relaxation of a molecule in our DFT code, with the learned potential PET-MAD choosing the steps, 2 runs (10 atoms): 26 to 32 s each on 8 vCPUs (AMD EPYC).", "r²SCAN+rVV10 single point of a molecule in our DFT code, with a search for lower electronic states, 2 runs (10 atoms): 25 to 30 s each on 8 vCPUs (AMD EPYC).", "rev-vdW-DF2 single point of a molecule in our DFT code, with a search for lower electronic states (10 atoms): 20 s on 8 vCPUs (AMD EPYC).", "RPBE single point of a molecule in our DFT code, with a search for lower electronic states (10 atoms): 13 s on 8 vCPUs (AMD EPYC).", "HSE06-D3(BJ) single point of a molecule in our DFT code, with a search for lower electronic states (10 atoms): 24 s on 8 vCPUs (AMD EPYC).", "ωB97M-V single point of a molecule in our DFT code, with a search for lower electronic states (10 atoms): 57 s on 8 vCPUs (AMD EPYC).", "rev-vdW-DF2 single point in our DFT code, with a search for lower electronic states (144 atoms): 92 s on 16 vCPUs (AMD EPYC).", "RPBE single point in our DFT code, with a search for lower electronic states (144 atoms): 86 s on 16 vCPUs (AMD EPYC).", "HSE06-D3(BJ) single point in our DFT code, with a search for lower electronic states (144 atoms): 23 s on one H200.", "ωB97M-V single point in our DFT code, with a search for lower electronic states (144 atoms): 52 s on one H200.", "rev-vdW-DF2 single points on 3 structures in our DFT code, with a search for lower electronic states (144 atoms): 305 s on 16 vCPUs (AMD EPYC).", "RPBE single points on 3 structures in our DFT code, with a search for lower electronic states (144 atoms): 190 s on 16 vCPUs (AMD EPYC).", "HSE06-D3(BJ) single points on 3 structures in our DFT code, with a search for lower electronic states (144 atoms): 61 s on one H200.", "ωB97M-V single points on 3 structures in our DFT code, with a search for lower electronic states (144 atoms): 142 s on one H200.", "r²SCAN+rVV10 force constants by finite differences in our DFT code, 4 runs (134 to 144 atoms): 385 to 1,227 s each on 16 vCPUs (AMD EPYC).", "r²SCAN+rVV10 force constants by finite differences in our DFT code (10 atoms): 162 s on 8 vCPUs (AMD EPYC)."]}